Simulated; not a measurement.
{"formula": "Li4PbO4", "space_group": "Cmcm", "property": "effective masses", "method": {"name": "r²SCAN without spin–orbit coupling or phonons, as the bare bands' conductivity masses, averaged over each edge's carriers at 300 K", "program": "The DFT code and BoltzTraP2 26.3.1", "known_error": "We have no test on bands as narrow as its holes', whose masses depend strongly on the functional, and whose real carriers often hop as small polarons, while in our tests the electrons' masses of 12 semiconductors were 8% off HSE06's."}, "notes": ["A carrier's mass is the harmonic mean over directions.", "The distance to the next band is the least at one k-point, among the states within 0.1 eV of the edge.", "Spin–orbit coupling on its heavy atoms can change the masses markedly.", "The remaining notes are on the crystal's structure and ground state.", "The gap in r²SCAN is typically 20 to 30% too narrow, by our tests."], "structure": {"cell": {"a": 8.325, "b": 7.177, "c": 6.54}, "sites": [["Li", "8e", 0.1537, 0, 0], ["Li", "8g", 0.146, 0.2569, 0.25], ["Pb", "4c", 0, 0.6434, 0.25], ["O", "8f", 0, 0.2071, 0.0219], ["O", "8g", 0.2245, 0.5155, 0.25]], "relaxed_in": "r²SCAN", "starting_structure": "a measured one from the Crystallography Open Database"}, "values": {"electron_mass_mₑ": 0.54, "electron_masses_by_direction_mₑ": {"along a": 0.5, "along c": 0.5, "along b": 0.63}, "electron_density_of_states_mass_mₑ": 0.52, "effective_density_of_conduction_states_at_300_K_per_cm3": 9.4e+18, "conduction_bottom_at": "Γ", "distance_to_the_next_conduction_band_eV": 1.12, "hole_mass_mₑ": 4.2, "hole_masses_by_direction_mₑ": {"along a": 4.0, "along c": 4.1, "along b": 4.4}, "hole_density_of_states_mass_mₑ": 5.2, "effective_density_of_valence_states_at_300_K_per_cm3": 3e+20, "valence_top_at": "Γ", "distance_to_the_next_valence_band_eV": 0.0}, "ground_state": {"method": "r²SCAN", "program": "dft", "energy_above_hull_meV_per_atom": 0, "magnetic_order": "none"}, "run_times": {"this_property": ["r²SCAN single point with band energies, 5 runs (18 atoms, 60 k-points): from 5 s (bands at 60 k-points) to 15 s (bands at 320 k-points) on 16 vCPUs (AMD EPYC), summing to 50 s.", "r²SCAN single point with band energies (18 atoms, 60 k-points, bands at 6 k-points): 9 s on 4 vCPUs (AMD EPYC).", "BoltzTraP2, band interpolation and Boltzmann transport (18 atoms, 7 bands, 500 irreducible k-points): 27 s on 4 vCPUs (AMD EPYC).", "Together these used 16 vCPU-minutes."]}}